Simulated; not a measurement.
{"formula": "Y2NCl3", "space_group": "Pbcn", "property": "electric field gradients and quadrupole couplings", "method": {"name": "r²SCAN", "program": "dft", "known_error": "In our tests on 74 crystals, 83 quadrupole couplings of various elements lay typically 10% from the measured ones, and within 25% four times in five, though small ones can be far off."}, "notes": ["The gradients are for atoms at rest. Vzz is the tensor's principal value of largest size. A coupling is the size of eQVzz/h, for the isotope's tabulated quadrupole moment Q (Stone, IAEA, INDC(NDS)-0833, 2021). A site's number counts its element's sites in the structure's order.", "The remaining notes are on the crystal's structure and ground state.", "The gap of a halide in r²SCAN is typically 25 to 35% too narrow, by our tests."], "caution": "Some of these results are doubtful; see the notes after them.", "structure": {"cell": {"a": 12.832, "b": 6.686, "c": 6.115}, "sites": [["Y", "8d", 0.0915, 0.1706, 0.0086], ["N", "4c", 0, 0.9869, 0.25], ["Cl", "4c", 0, 0.4922, 0.25], ["Cl", "8d", 0.2236, 0.1345, 0.3865]], "relaxed_in": "r²SCAN", "starting_structure": "a calculated one from the Materials Cloud three-dimensional crystals database, as copied in the data set Massive Atomic Diversity"}, "values": {"sites": {"Y": {"Vzz_1e21_V_per_m2": 9.83, "asymmetry": 0.5}, "N": {"Vzz_1e21_V_per_m2": -0.98, "asymmetry": 0.43, "isotope": "14N", "quadrupole_coupling_size_MHz": 0.486, "highest_NQR_line_MHz": 0.417}, "Cl1": {"Vzz_1e21_V_per_m2": 5.76, "asymmetry": 0.74, "Vzz_axis": "along b", "isotope": "35Cl", "quadrupole_coupling_size_MHz": 11.4, "highest_NQR_line_MHz": 6.19}, "Cl2": {"Vzz_1e21_V_per_m2": -5.49, "asymmetry": 0.96, "Vzz_axis": "at 84° to its shortest bond (to Y)", "isotope": "35Cl", "quadrupole_coupling_size_MHz": 10.8, "highest_NQR_line_MHz": 6.2}}}, "ground_state": {"method": "r²SCAN", "program": "dft", "energy_above_hull_meV_per_atom": 0, "magnetic_order": "none"}, "notes_on_the_results": {"notes": ["By Löwdin's projections, Cl1's p orbital along the axis of Vzz holds 1.78 electrons, and the two across it 1.86 each on average; Cl2's p orbital along the axis of Vzz holds 1.90 electrons, and the two across it 1.80 each on average. These counts move charge from anions to cations, so they compare only between sites with like neighbours, and to about 0.03 electron. In our tests an imbalance of under 0.2 electron followed the gradient poorly.", "Where the asymmetry is near 1, Vzz's sign and axis say little."]}, "run_times": {"this_property": ["r²SCAN single point with electric field gradients (24 atoms, 72 k-points): 16 s on 16 vCPUs (AMD EPYC).", "r²SCAN single point (24 atoms, 72 k-points): 15 s on 16 vCPUs (AMD EPYC).", "Together these used 8.3 vCPU-minutes."]}}